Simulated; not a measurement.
{"material": "amorphous SiO₂/largely crystalline HfO₂ with an oxide layer of 75% Lu and 25% Ga", "family": "dipole layers between amorphous silica and largely crystalline hafnia", "design": {"dopant": "Ga", "codopant": "Lu", "share": 75}, "added_cations_1e14_per_cm2": {"Ga": 1.81, "Lu": 5.44}, "method": "Learned potentials made this structure. NEP89 quenched the two films, and PET-MAD relaxed them, and then, with every mass set to 25 u, melted the middle of the stack at 5000 K, held it at 3200 K for 4.5 ps, cooled it to 1400 K in 9 ps and then to 100 K, and relaxed it. r²SCAN at 500 eV (PAW, Γ point, dipole correction) then relaxed it for up to 12 steps, towards 0.12 eV/Å. Atoms tagged 0 stayed where the potentials put them, and those tagged 2 moved as one body. The undoped stacks' and crystalline oxides' values were calculated beforehand in the DFT code, with the same PAW files. A threshold shift is the vacuum step of a blank, which is the same stack with a layer of HfO₂, less this stack's.", "check_against_measurements": "This method missed its check: for six elements, differences between mean shifts were 0.32 V off, where 0.25 was allowed and predicting no change gives 0.44. That supports a large change's direction, and not its size. The other quantities are unchecked. No measured shift was compared for Ga. No measured shift was compared for Lu.", "limits": "There is no silicon channel, gate metal or fixed charge, and the layer was put at the interface by hand. The potentials have no explicit long-range electrostatics. PET-MAD's energies favour large dipoles more than r²SCAN's do, so it probably exaggerates differences between layers. The slab's free faces can set its gap. The melt's height is fixed by an assumed volume for each oxide, which the added thickness mostly repeats.", "note": "This is one small glass. Its step scatters from glass to glass by 0.6 to 1.2 V, depending on the layer, so only the mean of many is a prediction. A state's shares are as the DFT code divides it among the atoms, and another division would give other shares.", "zero_of_the_shifts": "The blank only adds HfO₂ to HfO₂, which should shift nothing, yet its vacuum step lies 0.26 ± 0.05 V from that of the stack with no layer, for an unknown cause. So the zero of these shifts is unsure by about that much, and those from the blank were mostly more negative than the measured ones. This layer's mean shift is negative from the blank and positive from the stack with no layer, so the calculation doesn't show which way it moves a threshold.", "threshold_shift_of_all_cells_V": {"mean": -0.138, "standard_error": 0.07, "cells": 128, "mean_from_the_stack_with_no_layer": 0.127}, "r2SCAN": {"vacuum_step_hafnia_less_silica_eV": -1.645, "slab_gap_eV": 4.036, "highest_filled_state_shares": {"Si": 0.0, "O": 0.96, "Hf": 0.04, "Lu": 0.0, "Ga": 0.0}, "lowest_empty_state_shares": {"Si": 0.0, "O": 0.46, "Hf": 0.47, "Lu": 0.03, "Ga": 0.04}, "threshold_shift_V": -0.15, "largest_force_left_eV_per_angstrom": 0.055, "dopants": {"Ga": {"effective_coordination_number": 3.81, "oxygen_bond_angstrom": 1.871, "share_of_its_oxygens_on_Si": 0.0, "share_of_its_oxygens_on_Hf": 1.0}, "Lu": {"effective_coordination_number": 4.8, "oxygen_bond_angstrom": 2.178, "share_of_its_oxygens_on_Si": 0.48, "share_of_its_oxygens_on_Hf": 0.52}}, "Si_O_Si_bridges": 43, "oxygens_on_one_Si": 10, "O_O_bonds": 0}, "structure_from_the_learned_potentials": {"cell_angstrom": [10.5, 10.5, 29.0], "elements": "Si O O Si O O Si O O O O O O O O O O O Si Si O Si O O O O Si Si O O Si O O Si Si O Si O Si Si O O O O Si Si O O O O O O O Si Si O O O Si Si Si O O Si O O O Si O O O Si O O O O Hf O O O O Hf O O O O Hf O O O O O O Hf O Hf O O Hf O O O O Hf Hf Hf Hf Hf O Hf Hf Hf Hf O Hf Hf Hf O Hf O O O O Hf O Hf O O O O O O O O O O Hf O O Hf O Hf O O O Lu Lu O O O O Lu O O Lu Ga Ga O O O O O Lu Lu", "tags": "00100110100011011001000010011011101100100111100001101101110010010111010111121121111211222212122221221222112121112122112211122111221212221122211211111111111111111111", "positions_angstrom": [[9.808, 4.388, 6.066], [6.827, 3.411, 7.86], [9.429, 6.781, 12.079], [0.954, 9.727, 6.514], [6.502, 7.398, 5.518], [4.94, 6.74, 9.926], [2.918, 4.448, 9.231], [2.878, 5.903, 8.422], [8.486, 7.703, 9.818], [0.759, 0.532, 5.528], [5.803, 4.938, 6.07], [9.678, 7.114, 7.522], [5.656, 1.986, 12.903], [5.209, 0.144, 11.105], [9.866, 4.404, 7.681], [3.144, 8.345, 9.424], [10.442, 1.553, 11.837], [4.779, 7.23, 7.355], [6.358, 0.833, 6.502], [9.282, 1.659, 10.77], [8.28, 4.0, 5.672], [10.03, 7.358, 5.959], [0.396, 3.266, 5.574], [7.738, 0.859, 7.401], [6.487, 4.779, 10.02], [0.888, 8.255, 5.833], [6.811, 3.658, 6.264], [8.287, 7.679, 11.395], [2.519, 9.928, 11.336], [4.859, 0.7, 7.218], [10.46, 4.094, 9.168], [3.44, 7.696, 12.19], [6.552, 2.289, 15.371], [3.263, 0.778, 7.652], [5.838, 3.586, 9.134], [3.102, 4.597, 10.809], [3.914, 7.117, 8.698], [10.159, 9.804, 7.536], [6.208, 1.429, 11.422], [6.037, 6.415, 6.713], [4.265, 3.652, 8.679], [7.235, 0.193, 13.924], [5.758, 2.395, 10.223], [1.519, 3.666, 8.931], [5.794, 5.881, 10.975], [0.844, 1.93, 6.379], [7.196, 6.24, 7.872], [6.655, 10.052, 5.521], [10.175, 5.834, 5.392], [3.173, 1.741, 11.707], [0.059, 5.37, 10.197], [2.39, 1.992, 6.942], [1.119, 7.652, 10.975], [3.625, 0.525, 10.776], [7.415, 8.677, 5.915], [6.874, 6.922, 11.72], [9.463, 3.058, 9.934], [3.297, 0.848, 9.248], [9.21, 0.554, 8.048], [8.287, 7.394, 8.29], [8.358, 9.552, 13.601], [6.299, 2.237, 5.657], [8.869, 8.301, 5.271], [2.601, 8.308, 10.984], [10.222, 1.77, 7.578], [7.887, 8.23, 14.473], [7.804, 1.488, 11.487], [6.006, 1.146, 14.331], [7.6, 8.695, 7.558], [9.183, 0.477, 9.642], [2.43, 9.941, 7.182], [0.382, 6.295, 11.492], [7.798, 4.733, 14.288], [1.942, 0.034, 14.906], [7.683, 3.632, 17.333], [6.254, 9.058, 23.718], [5.924, 2.777, 17.323], [4.864, 4.676, 17.338], [2.756, 9.06, 23.72], [1.447, 0.11, 17.532], [9.831, 7.976, 19.878], [8.184, 8.201, 16.603], [6.444, 7.099, 16.173], [4.501, 6.655, 21.715], [5.146, 2.998, 19.319], [2.315, 2.971, 13.812], [4.499, 2.657, 23.292], [9.752, 6.619, 23.677], [1.002, 9.379, 21.907], [2.752, 3.805, 23.729], [1.77, 5.899, 15.496], [6.25, 1.364, 23.663], [4.758, 0.364, 14.941], [2.753, 10.494, 22.186], [0.995, 1.409, 21.707], [6.254, 10.495, 22.19], [4.498, 1.404, 21.706], [8.617, 10.147, 16.994], [9.754, 10.499, 22.193], [9.754, 9.062, 23.724], [8.838, 6.534, 17.629], [4.504, 9.377, 21.901], [8.003, 1.408, 21.71], [4.504, 7.911, 23.296], [0.965, 0.835, 19.295], [8.48, 3.452, 15.563], [1.0, 2.657, 23.297], [3.364, 10.359, 16.36], [6.247, 3.806, 23.719], [0.273, 6.407, 16.75], [8.27, 6.819, 19.556], [0.926, 4.442, 19.611], [8.005, 7.911, 23.297], [10.212, 8.18, 16.125], [6.251, 5.245, 22.196], [2.751, 5.246, 22.202], [4.721, 4.94, 19.359], [9.84, 10.035, 13.912], [1.003, 7.913, 23.302], [9.751, 1.366, 23.667], [7.424, 8.483, 18.655], [3.475, 8.268, 15.935], [6.46, 5.591, 20.045], [9.753, 5.249, 22.203], [8.006, 6.657, 21.714], [4.622, 6.663, 16.551], [9.591, 0.228, 19.773], [6.644, 1.142, 18.304], [8.003, 4.131, 21.91], [8.007, 9.38, 21.904], [9.678, 5.193, 20.107], [2.753, 6.618, 23.673], [10.06, 2.271, 15.062], [2.748, 1.364, 23.657], [1.002, 4.132, 21.915], [6.256, 6.615, 23.667], [4.494, 8.493, 19.751], [0.822, 2.721, 18.783], [4.498, 4.128, 21.904], [8.001, 2.659, 23.296], [9.75, 3.808, 23.729], [4.7, 1.003, 19.323], [10.003, 4.758, 16.007], [0.999, 6.66, 21.719], [1.148, 5.7, 12.798], [0.844, 4.268, 14.386], [2.756, 7.219, 14.101], [5.324, 5.185, 12.343], [4.448, 6.077, 14.633], [2.81, 0.49, 20.061], [4.133, 1.549, 17.356], [3.826, 3.604, 12.468], [4.279, 9.66, 18.203], [1.159, 6.176, 18.546], [1.541, 1.068, 13.046], [7.944, 10.377, 18.794], [1.034, 7.534, 19.979], [2.808, 4.91, 20.122], [8.196, 9.143, 12.023], [5.943, 10.103, 20.153], [2.615, 8.309, 20.091], [4.51, 6.875, 18.61], [10.452, 0.16, 15.838], [6.552, 6.302, 13.957]]}, "structure_after_r2SCAN": {"cell_angstrom": [10.5, 10.5, 29.0], "elements": "Si O O Si O O Si O O O O O O O O O O O Si Si O Si O O O O Si Si O O Si O O Si Si O Si O Si Si O O O O Si Si O O O O O O O Si Si O O O Si Si Si O O Si O O O Si O O O Si O O O O Hf O O O O Hf O O O O Hf O O O O O O Hf O Hf O O Hf O O O O Hf Hf Hf Hf Hf O Hf Hf Hf Hf O Hf Hf Hf O Hf O O O O Hf O Hf O O O O O O O O O O Hf O O Hf O Hf O O O Lu Lu O O O O Lu O O Lu Ga Ga O O O O O Lu Lu", "tags": "00100110100011011001000010011011101100100111100001101101110010010111010111121121111211222212122221221222112121112122112211122111221212221122211211111111111111111111", "positions_angstrom": [[9.808, 4.388, 6.066], [6.827, 3.411, 7.86], [9.424, 6.865, 12.093], [0.954, 9.727, 6.514], [6.502, 7.398, 5.518], [4.956, 6.73, 9.899], [2.904, 4.446, 9.212], [2.878, 5.903, 8.422], [8.474, 7.669, 9.823], [0.759, 0.532, 5.528], [5.803, 4.938, 6.07], [9.678, 7.114, 7.522], [5.517, 2.106, 12.835], [5.153, 0.157, 11.158], [9.866, 4.404, 7.681], [3.154, 8.347, 9.437], [10.387, 1.547, 11.835], [4.779, 7.23, 7.355], [6.358, 0.833, 6.502], [9.22, 1.669, 10.774], [8.28, 4.0, 5.672], [10.03, 7.358, 5.959], [0.396, 3.266, 5.574], [7.738, 0.859, 7.401], [6.454, 4.701, 10.063], [0.888, 8.255, 5.833], [6.811, 3.658, 6.264], [8.216, 7.659, 11.391], [2.493, 9.953, 11.329], [4.859, 0.7, 7.218], [10.443, 4.09, 9.167], [3.409, 7.723, 12.216], [6.226, 2.238, 15.349], [3.263, 0.778, 7.652], [5.831, 3.544, 9.119], [3.032, 4.628, 10.788], [3.914, 7.117, 8.698], [10.159, 9.804, 7.536], [6.158, 1.454, 11.42], [6.037, 6.415, 6.713], [4.265, 3.652, 8.679], [6.787, 0.124, 13.794], [5.794, 2.272, 10.094], [1.501, 3.664, 8.922], [5.757, 5.842, 10.954], [0.844, 1.93, 6.379], [7.196, 6.24, 7.872], [6.655, 10.052, 5.521], [10.175, 5.834, 5.392], [3.127, 1.811, 11.659], [0.011, 5.379, 10.191], [2.39, 1.992, 6.942], [1.123, 7.65, 10.988], [3.597, 0.563, 10.777], [7.415, 8.677, 5.915], [6.859, 6.82, 11.714], [9.439, 3.065, 9.939], [3.282, 0.852, 9.244], [9.21, 0.554, 8.048], [8.287, 7.394, 8.29], [7.981, 9.544, 13.537], [6.299, 2.237, 5.657], [8.869, 8.301, 5.271], [2.598, 8.329, 10.987], [10.222, 1.77, 7.578], [7.525, 8.219, 14.402], [7.759, 1.528, 11.535], [5.659, 1.173, 14.246], [7.6, 8.695, 7.558], [9.137, 0.488, 9.646], [2.43, 9.941, 7.182], [0.336, 6.308, 11.473], [7.339, 4.756, 14.264], [1.56, 0.037, 14.845], [7.294, 3.679, 17.278], [5.774, 9.114, 23.647], [5.548, 2.802, 17.268], [4.464, 4.685, 17.273], [2.276, 9.117, 23.649], [1.054, 0.172, 17.457], [9.335, 8.019, 19.878], [7.788, 8.247, 16.541], [6.022, 7.159, 16.134], [4.02, 6.711, 21.644], [4.697, 3.021, 19.233], [2.117, 2.974, 13.813], [4.019, 2.713, 23.221], [9.272, 6.675, 23.606], [0.522, 9.436, 21.836], [2.272, 3.862, 23.658], [1.466, 5.91, 15.54], [5.77, 1.42, 23.592], [4.32, 0.464, 14.757], [2.273, 10.551, 22.115], [0.515, 1.465, 21.636], [5.774, 10.552, 22.119], [4.018, 1.461, 21.635], [8.215, 10.204, 16.906], [9.274, 10.555, 22.122], [9.274, 9.119, 23.653], [8.438, 6.593, 17.566], [4.023, 9.434, 21.83], [7.523, 1.464, 21.639], [4.024, 7.967, 23.225], [0.53, 0.881, 19.203], [8.107, 3.523, 15.52], [0.52, 2.713, 23.226], [2.99, 10.378, 16.265], [5.767, 3.862, 23.648], [-0.121, 6.476, 16.675], [7.809, 6.852, 19.48], [0.451, 4.479, 19.563], [7.525, 7.968, 23.226], [9.822, 8.236, 16.067], [5.771, 5.302, 22.124], [2.271, 5.303, 22.131], [4.252, 4.955, 19.288], [9.41, 10.093, 13.905], [0.523, 7.969, 23.23], [9.27, 1.423, 23.596], [6.998, 8.539, 18.573], [3.153, 8.293, 15.814], [5.974, 5.644, 19.971], [9.272, 5.305, 22.132], [7.526, 6.713, 21.643], [4.215, 6.649, 16.487], [9.161, 0.279, 19.692], [6.237, 1.178, 18.282], [7.523, 4.187, 21.838], [7.527, 9.436, 21.833], [9.197, 5.234, 20.043], [2.273, 6.674, 23.602], [9.737, 2.368, 15.083], [2.268, 1.42, 23.586], [0.522, 4.189, 21.844], [5.776, 6.672, 23.596], [4.004, 8.512, 19.685], [0.399, 2.775, 18.704], [4.018, 4.184, 21.833], [7.521, 2.716, 23.225], [9.27, 3.864, 23.658], [4.246, 1.028, 19.236], [9.586, 4.889, 15.845], [0.518, 6.716, 21.648], [1.062, 5.664, 12.791], [0.603, 4.226, 14.426], [2.447, 7.179, 14.015], [5.163, 5.229, 12.305], [4.082, 5.99, 14.575], [2.349, 0.542, 19.992], [3.765, 1.56, 17.238], [3.661, 3.694, 12.513], [3.8, 9.684, 18.13], [0.678, 6.224, 18.511], [1.519, 1.073, 12.974], [7.549, 10.422, 18.694], [0.541, 7.588, 19.914], [2.336, 4.938, 20.05], [7.958, 9.128, 11.958], [5.434, 10.121, 20.088], [2.123, 8.362, 20.014], [4.016, 6.896, 18.526], [10.068, 0.252, 15.758], [6.192, 6.378, 13.928]]}, "run_times": ["melt and quench of 2 cells with the learned potential PET-MAD, 64 runs (164 atoms): 2,304 to 6,166 s each on 4 vCPUs (AMD EPYC, Intel Xeon).", "r²SCAN relaxation, 128 runs (164 atoms): 111 to 1,505 s each on 16 vCPUs (AMD EPYC, Intel Xeon).", "HSE06 single point, 4 runs (164 atoms): 470 to 1,416 s each on 16 vCPUs (AMD EPYC, Intel Xeon)."]}